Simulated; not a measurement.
{"formula": "TiFeCoGa", "space_group": "F-43m", "property": "Seebeck coefficient against doping and temperature", "of": {"carriers": "holes"}, "method": {"name": "Boltzmann equation at a constant relaxation time, on HSE06's bands with spin–orbit coupling", "program": "The DFT code and BoltzTraP2 26.3.1", "known_error": "In our tests on five undoped semimetals at 300 K, it had the wrong sign in two, and missed the measured coefficients by 8 to 79 μV/K, while it gave another, Fe₂VAl, a false gap of about 1 eV. In later tests with the DFT code on ScAs and WSi₂, whose bands overlap by over 1 eV, it had the right signs, and missed their small coefficients by up to 7 μV/K. In our tests on 16 doped crystals with gaps under 1 eV in r²SCAN, it missed 66 measured coefficients by 20 μV/K in the median, and nine in ten by under 70. Our tests had bands that were fitted to HSE06's levels at fewer k-points."}, "notes": ["In an intermetallic compound of a transition metal, HSE06 can make the gap far too wide.", "Each mass is that of one parabolic band with as many holes and the same conductivity or Seebeck coefficient. Those are of the holes alone, and count the undoped crystal's own among them.", "While one sign of carrier conducts, the coefficient depends on how the relaxation time changes with energy, and not on its length. The second set of values has scattering in proportion to the density of states, which in doped crystals missed measurements by more, nearly always falling short, and sometimes had the wrong sign.", "The highest power factor is sought among the dopings of 10¹⁷ to 10²¹ per cm³ that give the coefficient the carriers' own sign, and leave the Fermi level within 0.5 eV of the gap.", "Doping only moves the Fermi level in the static crystal's bands, which is crude at 10²¹ per cm³. Phonon drag and polarons are left out, and whether the crystal can be so doped or so heated isn't calculated.", "The remaining notes are on the crystal's structure and ground state.", "r²SCAN puts the magnetic metals Cr, Fe and Co too low in energy beside many of their compounds, so one that has been made can seem unstable, most of all where that element is among its competing phases.", "In an intermetallic compound, boride, carbide or silicide of a transition metal, the gap in r²SCAN can be too wide as well as too narrow."], "caution": "Some of these results are doubtful; see the notes after them.", "structure": {"cell": {"a": 5.758}, "sites": [["Ti", "4a", 0, 0, 0], ["Fe", "4c", 0.25, 0.25, 0.25], ["Co", "4d", 0.75, 0.75, 0.75], ["Ga", "4b", 0.5, 0.5, 0.5]], "relaxed_in": "r²SCAN", "starting_structure": "a calculated one from the Materials Project"}, "values": {"net_doping_per_cm3": [1e+18, 1e+19, 1e+20, 1e+21], "seebeck_coefficient_microvolt_per_K": {"300 K": [472, 284, 127, 35], "600 K": [586, 390, 204, 68], "900 K": [484, 445, 256, 100]}, "seebeck_coefficient_with_scattering_by_density_of_states_microvolt_per_K": {"300 K": [362, 182, 77, 13], "600 K": [497, 304, 139, 28], "900 K": [531, 370, 187, 46]}, "conductivity_over_relaxation_time_1e18_per_ohm_m_s": {"300 K": [0.053, 0.52, 5.0, 40], "600 K": [0.049, 0.48, 4.7, 39], "900 K": [0.067, 0.45, 4.4, 37]}, "undoped_seebeck_coefficient_microvolt_per_K": {"600 K": 335, "900 K": 259}, "undoped_seebeck_coefficient_with_scattering_by_density_of_states_microvolt_per_K": {"600 K": 821, "900 K": 560}, "undoped_conductivity_over_relaxation_time_1e18_per_ohm_m_s": {"600 K": 0.00085, "900 K": 0.043}, "undoped_carriers_of_each_sign_per_cm3": {"600 K": 1.2e+16, "900 K": 6.9e+17}, "fermi_level_below_the_valence_band_top_eV": {"300 K": [-0.06, 0.0, 0.09, 0.33], "600 K": [-0.2, -0.08, 0.06, 0.32], "900 K": [-0.34, -0.19, 0.01, 0.3]}, "conductivity_mass_in_electron_masses": {"300 K": [0.53, 0.54, 0.57, 0.71], "600 K": [0.58, 0.58, 0.6, 0.73], "900 K": [0.63, 0.63, 0.64, 0.76]}, "seebeck_mass_in_electron_masses": {"300 K": [0.85, 0.9, 1.0, 1.2], "600 K": [1.0, 1.0, 1.1, 1.2], "900 K": [1.1, 1.1, 1.1, 1.2]}, "highest_power_factor_over_relaxation_time_1e10_W_per_m_K2_s": {"300 K": 8.0, "600 K": 22, "900 K": 39}, "doping_at_that_power_factor_per_cm3": {"300 K": 1e+20, "600 K": 3e+20, "900 K": 5e+20}, "seebeck_coefficient_at_that_power_factor_microvolt_per_K": {"300 K": 122, "600 K": 135, "900 K": 139}, "gap_of_these_bands_eV": 1.01}, "ground_state": {"method": "r²SCAN", "program": "dft", "energy_above_hull_meV_per_atom": 43, "magnetic_order": "none"}, "notes_on_the_results": {"notes": ["HSE06's levels were calculated at every k-point. A rough fit to them, from r²SCAN's bands, served only to choose the first of those k-points.", "The bands have a gap of 1.01 eV, against a gap of 0.07 eV in r²SCAN with spin–orbit coupling.", "Within 0.3 eV of their top, the valence bands have maxima at Γ (one valley) and at Γ (one valley, shared by 2 bands, 0.04 eV lower).", "The sums count the calculated bands' states within 1.2 eV of the band edges, with BoltzTraP2's limit on the Fermi function's argument (fd._FD_XMAX) set to 60. For the second set, our script finds the mean squared velocity at each energy in bins of 0.005 meV, on up to eight randomly shifted k-meshes.", "BoltzTraP2 interpolated the bands from 141 k-points that symmetry leaves distinct, and misses further points near the edges by about 2 meV. As a check, the sums were repeated with those further points in the interpolation, with other random shifts. That changes the given tables of Seebeck coefficients and conductivities by 1% or less, with a coefficient's size taken as at least 86 μV/K and at most 500.", "The undoped crystal's own electrons and holes change the coefficient by 10 μV/K or more up to 10¹⁸ per cm³ at 900 K, and the second set's often at heavier doping and lower temperature too. Those values hang on the gap, and on giving electrons and holes the same relaxation time.", "The undoped values hang on the gap, and the coefficient above all on the assumption that electrons and holes have the same relaxation time. At 600 K they hold only for a perfect crystal, since a real one's defects can outnumber so few carriers. At 300 K so few carriers cross the gap that they aren't given."]}, "run_times": {"this_property": ["r²SCAN+SOC single point with band energies, 6 runs (4 atoms, 10×10×10 k-mesh): from 10 s (bands at 10 k-points) to 23 s (bands at 18 k-points) on 4 vCPUs (Intel Xeon), summing to 92 s.", "Gaussian-process model of a hybrid's correction to the bands, 4 runs: 2 to 3 s each on 4 vCPUs (Intel Xeon), summing to 9 s.", "HSE06+SOC single point with band energies, 3 runs (4 atoms, 5×5×5 k-mesh, light settings): from 17 s (bands at 20 k-points) to 21 s (bands at 28 k-points) on 16 vCPUs (AMD EPYC), summing to 57 s.", "HSE06+SOC single point with band energies (4 atoms, 5×5×5 k-mesh, bands at 188 k-points, light settings): 5.6 min on 16 vCPUs (Intel Xeon).", "BoltzTraP2, band interpolation and Boltzmann transport, 2 runs (4 atoms, 12 bands): 51 s (173 irreducible k-points) and 54 s (141 irreducible k-points) on 4 vCPUs (Intel Xeon).", "BoltzTraP2, band interpolation and search for valleys (4 atoms, 12 bands, 141 irreducible k-points): 15 s on 4 vCPUs (Intel Xeon).", "Together these used 2.0 vCPU-hours."]}}